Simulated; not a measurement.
{"formula": "InVBr3", "space_group": "Pnma", "property": "magnetic ground state among collinear orders", "method": {"name": "r²SCAN+U+rVV10 (U = 1 eV on V)", "program": "dft", "known_error": "On oxides and halides with a U in our tests, it told rightly whether a magnet has a net moment or is an antiferromagnet in 158 of 184, missed measured ordered moments by 0.3 μB on average, and gave an order to 10 of 11 that really have none. Its competing phases and elements may have used any of our builds. Put on one zero, their energies agreed within 0.13 meV per atom in nine of ten, but about one magnetic run in fifty ended in another state."}, "notes": ["The moments are spins alone, and a site's is that within a sphere whose radius is about 0.4 of its atom's shortest bond.", "In our tests on five chlorides and bromides, the gap in r²SCAN with a U was up to 1.5 eV too narrow."], "caution": "Some of these results are doubtful; see the notes after them.", "values": {"magnetic_order": "antiferromagnetic", "kind_of_order_is_decided_in_this_method": true, "net_moment_μB_per_formula_unit": 0.0, "site_moments_μB": {"V": [2.57, -2.57]}, "list_of_orders": [{"order": "the ground state's order (spins opposed in all of the V–V pairs at 3.90 Å, none at 3.92 Å, all at 6.83 Å and all at 7.56 Å)", "energy_meV_per_magnetic_atom": -2.3}, {"order": "spins opposed in all of the V–V pairs at 3.90 Å, none at 3.92 Å, all at 6.83 Å and none at 7.56 Å", "energy_meV_per_magnetic_atom": -1.9}, {"order": "spins opposed in all of the V–V pairs at 3.90 Å, none at 3.92 Å, none at 6.83 Å and half at 7.56 Å", "energy_meV_per_magnetic_atom": -1.9}, {"order": "spins opposed in half of the V–V pairs at 3.90 Å, none at 3.92 Å, half at 6.83 Å and half at 7.56 Å", "energy_meV_per_magnetic_atom": -1.0}, {"order": "parallel spins", "energy_meV_per_magnetic_atom": 0}]}, "structure": {"cell": {"a": 9.201, "b": 3.915, "c": 15.305}, "sites": [["In", "4c", 0.0411, 0.25, 0.1734], ["V", "4c", 0.3445, 0.25, 0.9464], ["Br", "4c", 0.2221, 0.25, 0.792], ["Br", "4c", 0.327, 0.25, 0.5], ["Br", "4c", 0.4744, 0.25, 0.1027]], "relaxed_in": "r²SCAN+U+rVV10 (U = 1 eV on V)", "starting_structure": "a guess, made by putting other elements into another crystal's structure, and relaxing or resizing it with learned potentials"}, "ground_state": {"method": "r²SCAN+U+rVV10", "program": "dft", "energy_above_hull_meV_per_atom": 8}, "notes_on_the_results": {"notes": ["By their coarse meshes of k-points, the list's energies can be several meV off.", "Spins are opposed in all of the V–V pairs at 3.84 Å and in none at 3.91 Å. The spins form alternating (001) layers, 1.6 to 6.0 Å apart.", "This is the lowest state found from 11 collinear starts. The list's distances and energies, per V, are from rougher runs with fewer k-points, on the structure relaxed from parallel spins. With the two compared states relaxed and with the full k-points, this state lies 4.7 meV per V below parallel spins. The list leaves out further states, from −0.1 up."]}}